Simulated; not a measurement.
{"material": "amorphous Ge₃₇Se₅₅Te₈", "family": "infrared chalcogenide glasses", "design": {"base": "Se", "second": "Ge", "second_percent": 37, "third": "Te", "third_percent": 8, "fourth": null, "fourth_percent": 0}, "nominal_atomic_percent": {"Ge": 37.0, "Se": 55.0, "Te": 8.0}, "method": "One cell of this glass, which learned potentials quenched from the melt and DFT then relaxed. One cell's values scatter about the glass's. The melts were cooled under a load, which was chosen to bring six trial glasses near their measured densities. So fast a quench leaves more disorder than a real glass has, and the composition may really crystallise or unmix. VASP then calculated the cells in r²SCAN+rVV10 at one k-point, without spin. A cell counts as relaxed if no force is over 0.15 eV/Å. A learned potential proposes how the ions follow a strain or a field, and directions in which it slides are pinned. That can leave one cell's modulus a fifth too high. The moduli are Voigt's averages, an upper bound. Neighbours are counted within 0.4 Å of the sum of their covalent radii but not across four-membered rings, and their means are over the atoms. The mean bond length averages each kind of bond's median. The formation energy is from the elements' crystals and molecules, whose runs had their own cutoff and k-meshes, with no correction. The electrons' responses are plain r²SCAN's. The spectrum is of independent electrons on a finer mesh, with the empty bands raised by HSE06's shift. Tauc's line is fitted where α is 100,000 to 400,000 per cm. The index is at 1550 nm, from that spectrum alone. The index leaves out the defects' absorption, below the Tauc gap or under 0.25 eV in r²SCAN. A nearly gapless cell's index can be a fifth from the others'.", "check_against_measurements": {"summary": "Against measurements on chalcogenide films and glasses, this method's mean error, and its root-mean-square error in a change, were: density 3% low and 4% (32 cases, and 1 with no value); Young's modulus 14% low and 20% (32 cases); index 7% high and 11% (18 cases); dielectric constant κ 4% high and 24% (8 cases, and 2 with no value); Tauc gap 22% low and 29% (27 cases). Over amorphous materials of all sorts, they were 1% high and 2% for 50 bond lengths, and 1% high and 13% for 53 coordination numbers. Between like materials the Tauc gap did no better than predicting no change. There were too few cases to judge dielectric constant κ. No formation energy or thermal conductivity was compared.", "properties": {"density": {"bar": "met", "least_change_taken_as_resolved": "10%"}, "Young's modulus": {"bar": "missed, with an error in a change of 20%, against a bar of 13% and 44% for predicting no change", "least_change_taken_as_resolved": "22%"}, "refractive index": {"bar": "missed, with an error in a change of 11%, against a bar of 3.5% and 22% for predicting no change", "least_change_taken_as_resolved": "13%"}, "mean bond length": {"bar": "missed, with an error in a change of 2.7% among films, against a bar of 2% and 22% for predicting no change", "least_change_taken_as_resolved": "4%"}, "mean coordination number": {"bar": "missed, with an error in a change of 13% (15% among films), against a bar of 10% and 69% for predicting no change", "least_change_taken_as_resolved": "17%"}}, "failed": {"Tauc gap, between like materials": "an error in a change of 29%, against a bar of 9% and 24% for predicting no change"}}, "atoms_in_the_cell": {"Ge": 37, "Se": 55, "Te": 8}, "density_g_per_cm3": 4.506, "youngs_modulus_gpa": 19.329, "mean_coordination": 2.72, "mean_bond_length_angstrom": 2.43, "formation_energy_ev_per_atom": -0.148, "static_dielectric_constant": 13.582, "refractive_index": 2.906, "tauc_gap_ev": 0.952, "bulk_modulus_gpa": 14.777, "shear_modulus_gpa": 7.539, "electronic_dielectric_constant": 7.87, "hse06_gap_between_levels_at_gamma_ev": 1.315, "failures": [], "structure_from_the_learned_potential": {"cubic_cell_side_angstrom": 14.336, "positions_angstrom": {"Ge": [[7.631, 8.96, 4.598], [5.193, 8.943, 7.722], [4.022, 3.502, 5.901], [9.002, 6.456, 12.046], [11.018, 0.871, 14.29], [9.488, 1.668, 5.58], [7.317, 13.044, 2.848], [11.998, 1.537, 8.71], [5.064, 12.141, 12.367], [3.13, 3.246, 14.303], [12.59, 4.436, 5.535], [2.464, 6.585, 0.611], [0.321, 2.993, 9.603], [3.181, 11.198, 1.489], [13.428, 11.253, 11.038], [3.026, 11.657, 9.539], [8.121, 1.271, 0.692], [10.511, 7.423, 5.077], [6.569, 10.266, 1.489], [0.19, 10.749, 2.7], [4.238, 3.295, 10.837], [14.207, 14.078, 1.289], [13.754, 8.271, 0.231], [12.001, 8.149, 11.776], [5.886, 5.927, 10.348], [10.229, 12.222, 9.073], [9.801, 4.172, 13.789], [6.62, 11.83, 9.296], [0.996, 7.36, 3.257], [11.037, 11.392, 5.665], [0.533, 12.721, 5.351], [2.473, 1.657, 1.949], [3.648, 6.413, 5.48], [10.207, 3.417, 3.01], [0.483, 5.669, 12.062], [2.291, 0.598, 4.316], [13.668, 11.815, 8.509]], "Se": [[6.507, 10.468, 11.155], [7.919, 3.614, 0.787], [11.839, 3.103, 0.019], [13.512, 10.659, 6.376], [8.34, 6.847, 5.669], [8.448, 11.726, 1.216], [10.303, 9.568, 4.015], [0.279, 5.386, 9.697], [6.709, 6.753, 12.403], [1.872, 2.675, 5.413], [4.352, 5.26, 0.321], [9.996, 7.948, 10.536], [11.125, 5.052, 7.424], [12.882, 1.928, 10.863], [1.067, 3.555, 12.99], [6.166, 0.482, 1.706], [13.348, 8.734, 3.171], [4.746, 13.291, 9.32], [11.419, 5.77, 3.566], [3.191, 9.328, 8.9], [4.646, 4.846, 4.018], [8.209, 3.274, 4.519], [5.575, 11.486, 3.342], [10.976, 11.787, 11.223], [13.201, 12.712, 3.108], [10.099, 10.338, 7.714], [12.654, 6.104, 12.933], [0.796, 10.685, 0.431], [13.645, 8.843, 10.285], [4.8, 8.48, 5.396], [9.49, 4.205, 11.466], [13.821, 2.324, 7.44], [4.674, 2.113, 12.876], [8.25, 13.556, 9.132], [11.706, 2.051, 4.758], [11.876, 9.608, 13.602], [4.889, 10.176, 14.094], [3.618, 5.592, 10.894], [2.631, 11.481, 11.818], [3.671, 5.206, 7.503], [0.019, 1.977, 1.999], [0.679, 5.517, 1.777], [6.548, 10.78, 7.17], [1.724, 7.605, 12.876], [1.464, 12.901, 8.14], [3.025, 8.208, 2.281], [9.074, 0.587, 12.94], [6.383, 3.625, 9.83], [1.294, 6.797, 5.492], [9.948, 0.524, 2.07], [6.714, 7.29, 8.586], [11.919, 13.586, 7.852], [12.718, 13.66, 13.794], [9.834, 6.5, 14.289], [1.99, 11.053, 4.202]], "Te": [[7.118, 7.894, 2.145], [2.637, 1.851, 9.408], [4.564, 14.045, 5.292], [5.609, 1.714, 6.846], [2.305, 13.848, 0.371], [9.58, 2.309, 8.165], [12.218, 7.344, 7.048], [8.433, 13.539, 5.219]]}}, "structure_relaxed_by_dft": {"cubic_cell_side_angstrom": 14.37, "positions_angstrom": {"Ge": [[7.76, 9.153, 4.571], [5.317, 8.899, 7.794], [4.037, 3.478, 5.877], [9.013, 6.54, 12.119], [11.013, 0.846, 14.34], [9.547, 1.623, 5.575], [7.241, 13.114, 2.876], [12.031, 1.556, 8.73], [4.939, 12.14, 12.392], [3.067, 3.201, 14.256], [12.588, 4.528, 5.687], [2.438, 6.561, 0.64], [0.3, 3.09, 9.608], [3.164, 11.36, 1.467], [13.366, 11.154, 11.251], [3.056, 11.566, 9.542], [8.142, 1.318, 0.796], [10.563, 7.428, 5.016], [6.463, 10.336, 1.467], [0.215, 10.752, 2.73], [4.226, 3.348, 10.817], [14.226, 14.087, 1.253], [13.855, 8.263, 0.216], [12.074, 8.103, 11.689], [5.918, 5.953, 10.411], [10.29, 12.305, 9.037], [9.836, 4.195, 13.825], [6.692, 11.848, 9.416], [0.98, 7.335, 3.308], [11.109, 11.428, 5.62], [0.546, 12.699, 5.421], [2.548, 1.616, 1.908], [3.748, 6.431, 5.514], [10.312, 3.439, 3.066], [0.501, 5.718, 12.034], [2.291, 0.511, 4.302], [13.721, 11.737, 8.577]], "Se": [[6.586, 10.548, 11.335], [7.962, 3.669, 0.826], [11.866, 3.073, 14.344], [13.549, 10.675, 6.36], [8.355, 6.938, 5.55], [8.326, 11.819, 1.187], [10.357, 9.597, 3.97], [0.288, 5.49, 9.663], [6.711, 6.783, 12.48], [1.907, 2.675, 5.26], [4.297, 5.222, 0.252], [9.964, 8.058, 10.604], [10.969, 5.069, 7.46], [12.868, 2.046, 10.883], [0.959, 3.62, 13.064], [6.149, 0.617, 1.824], [13.392, 8.749, 3.242], [4.752, 13.247, 9.454], [11.47, 5.782, 3.505], [3.423, 9.203, 9.157], [4.798, 4.868, 4.072], [8.291, 3.291, 4.555], [5.439, 11.601, 3.304], [10.916, 11.819, 11.212], [13.242, 12.717, 3.1], [10.233, 10.383, 7.719], [12.692, 6.1, 12.906], [0.793, 10.682, 0.439], [13.681, 8.842, 10.179], [4.852, 8.53, 5.473], [9.554, 4.309, 11.489], [13.839, 2.383, 7.45], [4.653, 2.114, 12.823], [8.282, 13.61, 9.12], [11.777, 2.034, 4.809], [12.139, 9.709, 13.432], [4.746, 10.178, 14.137], [3.632, 5.657, 10.931], [2.484, 11.406, 11.783], [3.69, 5.169, 7.512], [0.065, 1.932, 1.986], [0.63, 5.51, 1.784], [6.639, 10.773, 7.302], [1.668, 7.678, 12.944], [1.543, 12.755, 8.046], [2.964, 8.205, 2.297], [9.029, 0.627, 13.037], [6.396, 3.652, 9.875], [1.368, 6.753, 5.52], [9.99, 0.49, 2.109], [6.799, 7.181, 8.579], [12.026, 13.637, 7.872], [12.716, 13.685, 13.793], [9.88, 6.528, 14.355], [2.045, 11.112, 4.2]], "Te": [[7.092, 8.003, 2.186], [2.602, 1.936, 9.358], [4.469, 13.981, 5.46], [5.584, 1.68, 6.896], [2.263, 13.855, 0.224], [9.614, 2.274, 8.16], [12.183, 7.33, 7.052], [8.433, 13.515, 5.22]]}}, "run_times": ["melt and quench on a learned NEP in LAMMPS, and an anneal on PET-MAD-S 1.6, 6 runs (100 atoms): 825 to 1,157 s each on 4 vCPUs (AMD EPYC, Intel Xeon).", "r²SCAN+rVV10 relaxation in VASP, 6 runs (100 atoms): 399 to 3,222 s each on 16 vCPUs (AMD EPYC, Intel Xeon).", "r²SCAN response to a field in VASP, 4 runs (100 atoms): 1,112 to 3,318 s each on 16 vCPUs (AMD EPYC, Intel Xeon).", "r²SCAN+rVV10 force constants in VASP, 4 runs (100 atoms): 467 to 576 s each on 16 vCPUs (AMD EPYC, Intel Xeon).", "r²SCAN+rVV10 elastic constants in VASP, 6 runs (100 atoms): 548 to 1,417 s each on 16 vCPUs (AMD EPYC, Intel Xeon).", "HSE06 levels in VASP, 4 runs (100 atoms): 163 to 288 s each on 16 vCPUs (AMD EPYC).", "r²SCAN optical spectrum in VASP, 4 runs (100 atoms): 487 to 555 s each on 16 vCPUs (AMD EPYC, Intel Xeon)."]}